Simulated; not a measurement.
{"formula": "Co3Si", "space_group": "Pmmn", "property": "orbital make-up of the electronic states", "method": {"name": "r²SCAN, with Löwdin's projections of the states", "program": "our DFT code", "known_error": "In our tests on 61 crystals, our DFT code and VASP agreed within 0.05 eV on a centre and 1 point on a share nine times in ten, but another choice of orbitals often changes a share by 10 to 60% of itself, and typically moves a centre by 0.1 eV, or by 0.3 for an early metal's d and 0.7 for a metal's p."}, "notes": ["Our DFT code projects the states on free atoms' orbitals, made orthogonal by Löwdin's method, and our own script averages over energy, so counts and shares are approximate.", "A shell's centre is the mean energy of the middle 80% of its filled states, over all its element's atoms, and its marks are the means around their 10% and 90% points. Its count includes its share of the bonds, so a formally empty shell has one too.", "Energies are from the Fermi level, and states are counted down to −12 eV, or −17 for Si 3p. A shell may have gaps between its marks, so its centre is a mean and needn't be a level. Weight in a distant band can pull a mark far out, and the centre too.", "Densities of states are of both spins, and are converged to about 5%, except beside narrow peaks and in dips. Those at the Fermi level are averaged over about 0.1 eV, so beside a steep edge they take in its tail.", "The rest of the states lies in shells that aren't named, such as most elements' outer s, or in no orbital, as between the atoms. Most metals' empty p shells aren't projected on, so their neighbours' counts and shares take in part of that weight.", "The remaining notes are on the crystal's structure and ground state.", "r²SCAN puts the magnetic metals Cr, Fe and Co too low in energy beside many of their compounds, so one that has been made can seem unstable, most of all where that element is among its competing phases.", "r²SCAN can give a metal moments that are too large, or that the real one lacks, and can choose the wrong order."], "values": {"filled_shells": {"Co 3d": {"electrons_per_atom": 7.9, "centre_eV": -2.54, "lower_mark_eV": -4.9, "upper_mark_eV": -0.7}, "Si 3p": {"electrons_per_atom": 3.2, "centre_eV": -5.04, "lower_mark_eV": -7.4, "upper_mark_eV": -1.8}}, "states_at_the_fermi_level_per_eV_per_atom": 1.11, "mean_states_per_eV_per_atom_in_ranges_from_the_fermi_level": {"−1.5 to 0 eV": 1.21, "−0.3 to 0 eV": 1.04, "0 to 0.3 eV": 0.8, "0 to 1.5 eV": 0.8}, "shares_at_the_fermi_level_percent": {"Co 3d": 89, "Si 3p": 5, "the rest": 6}, "states_at_the_fermi_level_per_eV_per_atom_of_its_element": {"Co 3d": 1.32, "Si 3p": 0.22}}, "structure": {"origin_choice": 2, "cell": {"a": 4.011, "b": 4.878, "c": 4.319}, "sites": [["Co", "2a", 0.25, 0.25, 0.1513], ["Co", "4e", 0.25, 0.0022, 0.6569], ["Si", "2b", 0.25, 0.75, 0.1627]], "relaxed_in": "r²SCAN", "starting_structure": "a calculated one from the Alexandria database"}, "ground_state": {"method": "r²SCAN", "program": "our DFT code", "energy_above_hull_meV_per_atom": 81, "magnetic_order": "ferromagnetic"}, "notes_on_the_results": {"notes": ["Within 1.5 eV of the Fermi level the density of states, per eV and atom and averaged over about 0.1 eV, is highest (1.77) at −1.35 eV. Within 1.5 eV of the Fermi level it is lowest (0.42) at the upper end of that range.", "The remaining notes are on the crystal's structure and ground state.", "Another structure of this formula, one built by analogy with a form of Fe₃Si, in space group Fm-3m, lies 81 meV per atom below the crystal."]}, "run_times": {"this_property": ["Our DFT code, r²SCAN single point with density of states (8 atoms, 504 k-points, 3,360-point k-mesh for the density of states, spin-polarised): 40 s on 16 vCPUs (AMD EPYC)."]}}